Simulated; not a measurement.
{"subject": "a clean grain boundary", "material": "Mo (bcc)", "boundary": "Σ59 (553)[1-10] symmetric tilt boundary", "method": "Plane-wave PAW DFT in our DFT code, at 0 K, without vibrations or spin–orbit coupling. The cell is a periodic bicrystal of 138 atoms, with two equivalent boundaries about 14 Å apart. r²SCAN relaxed its atoms (to 0.01 eV/Å, from a shaken start in place of the program's test for saddles) and its third vector, with the other two held at r²SCAN's bulk lattice. The boundary's energy is the bicrystal's excess over the perfect crystal, on the same k-points in the plane. The work of separation is the energy to part one boundary into two faces in the same repeat, so it has no plastic work and no larger reconstruction. The faces are as the cut leaves them, and may keep part of the boundary. r²SCAN relaxed the faces on a coarser mesh, and their energy is on the bicrystal's. The values in PBEsol and RPBE are single points on r²SCAN's structures, scaled evenly to each method's own bulk volume. The bicrystal's mesh has 48 k-points, a Gaussian smearing of 0.15 eV is extrapolated to none, and the smooth cutoff's middle is 450 eV in r²SCAN, 450 eV in PBEsol and 450 eV in RPBE. The search for lower electronic states was on for these energies.", "search": "Potentials only proposed the structures. 1,104 trials, many with annealing, varied the grains' slide and the boundary's number of atoms, in one coincidence cell alone. Most ran on the learned potential NEP89, and the learned potential PET-MAD ranked the best. The first two searches, which were independent, ended on the same energy. r²SCAN relaxed 4 candidates, and this is the lowest that ended soundly, or the simplest within 0.003 J/m² plus 0.7% of it. The cut is the weakest that the potential found among 117 flat and wavy ones, with the two weakest compared in r²SCAN.", "lab_check": "This sort missed its lab check, of clean boundaries in metals. The median of three of our higher-energy boundaries stood for a polycrystal. The energies were measured hot, and ours are at 0 K. Works of separation are unchecked.", "our_tests": "These are of samples from all our crystals. Of 62 boundaries searched again, about three times as long and from other seeds, 4 fell by 3 to 5% in energy and no other by over 1%. In 30, grains 1.7 times as thick changed the energy by 1.3% on average (at most 6.5%), and the excess volume by 0.03 Å (10% of its mean). Relaxing 13 again, with no symmetry and the program's own tolerances and test for saddles, left 12 within 0.5%, while one grain of the other transformed. On six, VASP's r²SCAN was within 3% of our DFT code's in the work of separation, and in the energy within 4%, or 0.003 J/m² for a twin of 0.02.", "geometry": {"relation": "The upper grain is the lower one turned by 180° about the boundary's normal.", "disorientation_deg": 46.0, "lower_grain's_directions": {"x": "[1-10]", "y": "[3 3 -10]"}, "r²SCAN_lattice_constants_A": [3.151, 3.151, 3.151], "in_series": ["symmetric tilt about [1-10], at 134.0° (the tilt angle, which is 0° on (001))"]}, "boundary_energy_J_m2": {"r²SCAN": 2.148, "PBEsol": 2.082, "RPBE": 1.915}, "work_of_separation_J_m2": {"r²SCAN": 4.41, "PBEsol": 4.72, "RPBE": 3.8}, "agreement": "The methods agree on the sign of the boundary's energy, and span 11% of r²SCAN's value. The methods agree on the sign of the work of separation, and span 21% of r²SCAN's value.", "r²SCAN_form": {"about": "A bond joins atoms within 3.8 Å. An atom is disturbed if its nearest shells, of twelve or more atoms, lie, as a root mean square, over a tenth of the shortest bond from their places in either grain. A hole's radius is the distance from its middle to the nearest nucleus. Counts are for one boundary.", "excess_volume_A3_per_A2": 0.25, "repeat_in_coincidence_cells": 1, "repeat's_area_A2": 76.3, "the_boundary's_plane_is": "no mirror or glide plane", "disturbed_atoms_per_nm2": 27.5, "net_bonds_missing_per_nm2": 9.2, "bonds_cut_in_separation_per_nm2": 59.0, "shortest_distances_A": {"bicrystal": {"Mo–Mo": 2.38}, "bulk": {"Mo–Mo": 2.73}}, "roomiest_hole's_radius_A": {"bicrystal": 2.14, "bulk": 1.76}}, "r²SCAN_sites": {"about": "The 12 most disturbed of the boundary's unlike sites, and then the bulk's.", "columns": ["element", "height_over_the_boundary_A", "in_each_repeat", "bonds", "shortest_bond_A", "mean_bond_A", "voronoi_volume_A3", "bader_charge_e"], "rows": [["Mo", -0.66, 1, 11, 2.38, 2.76, 14.8, -0.23], ["Mo", 0.62, 1, 12, 2.61, 2.88, 16.5, -0.1], ["Mo", -0.71, 1, 12, 2.56, 2.86, 16.0, -0.1], ["Mo", 0.61, 1, 12, 2.54, 2.84, 15.7, -0.11], ["Mo", 0.59, 1, 12, 2.5, 2.81, 15.2, -0.12], ["Mo", -0.7, 1, 12, 2.53, 2.83, 15.5, -0.11], ["Mo", -0.74, 1, 14, 2.68, 2.99, 16.9, -0.03], ["Mo", 0.96, 1, 14, 2.66, 3.05, 18.2, 0.08], ["Mo", -1.16, 1, 14, 2.72, 3.06, 18.7, 0.12], ["Mo", -1.03, 1, 14, 2.66, 3.03, 17.9, 0.09], ["Mo", 0.9, 1, 16, 2.66, 3.11, 17.7, 0.08], ["Mo", 2.07, 1, 12, 2.67, 2.87, 16.2, -0.13], ["Mo", "bulk", null, 14, 2.73, 2.91, 15.6, 0.0]]}, "r²SCAN_other_forms": [{"repeat_in_coincidence_cells": 1, "boundary_energy_J_m2": 2.333, "excess_volume_A3_per_A2": 0.27}], "r²SCAN_structure": {"about": "The relaxed bicrystal, in Cartesian Å. One boundary lies at z = 14.40, and the other at about 0.", "cell": [[4.456, 0.0, 0.0], [-2.228, 17.113, 0.0], [0.0, 0.0, 28.797]], "atoms": ["Mo 2.23 12.07 0.59", "Mo 0.00 0.15 0.61", "Mo 0.00 5.40 0.62", "Mo 0.00 10.64 0.81", "Mo 0.00 15.84 0.90", "Mo 2.23 3.98 0.96", "Mo 2.23 9.08 1.68", "Mo 2.23 14.38 1.82", "Mo 0.00 2.48 1.83", "Mo 0.00 7.66 2.07", "Mo 0.00 12.93 2.37", "Mo 2.23 1.04 2.42", "Mo 2.23 6.20 2.56", "Mo 2.23 11.45 3.02", "Mo 2.23 16.68 3.11", "Mo 0.00 4.77 3.20", "Mo 0.00 10.02 3.56", "Mo 0.00 15.26 3.73", "Mo 2.23 3.34 3.81", "Mo 2.23 8.54 4.18", "Mo 2.23 13.80 4.41", "Mo 0.00 1.89 4.48", "Mo 0.00 7.09 4.69", "Mo 0.00 12.35 5.01", "Mo 2.23 0.45 5.12", "Mo 2.23 5.63 5.28", "Mo 2.23 10.89 5.63", "Mo 2.23 16.11 5.78", "Mo 0.00 4.20 5.89", "Mo 0.00 9.44 6.21", "Mo 0.00 14.67 6.43", "Mo 2.23 2.75 6.52", "Mo 2.23 7.97 6.78", "Mo 2.23 13.22 7.07", "Mo 0.00 1.30 7.17", "Mo 0.00 6.52 7.35", "Mo 0.00 11.77 7.68", "Mo 0.00 16.96 7.82", "Mo 2.23 5.06 7.95", "Mo 2.23 10.32 8.27", "Mo 2.23 15.52 8.47", "Mo 0.00 3.61 8.56", "Mo 0.00 8.88 8.85", "Mo 0.00 14.08 9.12", "Mo 2.23 2.15 9.21", "Mo 2.23 7.40 9.41", "Mo 2.23 12.62 9.75", "Mo 0.00 0.71 9.85", "Mo 0.00 5.94 9.96", "Mo 0.00 11.21 10.37", "Mo 0.00 16.38 10.53", "Mo 2.23 4.47 10.61", "Mo 2.23 9.76 10.98", "Mo 2.23 14.94 11.17", "Mo 0.00 3.04 11.22", "Mo 0.00 8.32 11.39", "Mo 0.00 13.49 11.83", "Mo 2.23 1.58 11.90", "Mo 2.23 6.79 12.00", "Mo 2.23 12.02 12.43", "Mo 0.00 0.14 12.48", "Mo 0.00 5.34 12.51", "Mo 0.00 10.61 13.24", "Mo 0.00 15.78 13.37", "Mo 2.23 3.88 13.40", "Mo 2.23 9.11 13.66", "Mo 2.23 14.35 13.69", "Mo 0.00 2.46 13.70", "Mo 0.00 7.62 13.73", "Mo 0.00 5.04 14.99", "Mo 2.23 16.97 15.00", "Mo 2.23 11.71 15.02", "Mo 2.23 6.47 15.21", "Mo 2.23 1.27 15.30", "Mo 0.00 13.13 15.36", "Mo 0.00 8.03 16.08", "Mo 0.00 2.73 16.22", "Mo 2.23 14.63 16.23", "Mo 2.23 9.46 16.47", "Mo 2.23 4.18 16.76", "Mo 0.00 16.07 16.82", "Mo 0.00 10.91 16.95", "Mo 0.00 5.66 17.42", "Mo 0.00 0.43 17.50", "Mo 2.23 12.35 17.60", "Mo 2.23 7.10 17.96", "Mo 2.23 1.85 18.13", "Mo 0.00 13.78 18.21", "Mo 0.00 8.57 18.58", "Mo 0.00 3.31 18.81", "Mo 2.23 15.22 18.88", "Mo 2.23 10.03 19.09", "Mo 2.23 4.76 19.41", "Mo 0.00 16.66 19.52", "Mo 0.00 11.48 19.68", "Mo 0.00 6.23 20.03", "Mo 0.00 1.00 20.18", "Mo 2.23 12.92 20.29", "Mo 2.23 7.68 20.61", "Mo 2.23 2.44 20.82", "Mo 0.00 14.37 20.92", "Mo 0.00 9.14 21.17", "Mo 0.00 3.90 21.47", "Mo 2.23 15.81 21.57", "Mo 2.23 10.59 21.74", "Mo 2.23 5.34 22.08", "Mo 2.23 0.15 22.22", "Mo 0.00 12.06 22.35", "Mo 0.00 6.79 22.67", "Mo 0.00 1.60 22.87", "Mo 2.23 13.51 22.96", "Mo 2.23 8.24 23.25", "Mo 2.23 3.03 23.52", "Mo 0.00 14.96 23.61", "Mo 0.00 9.71 23.81", "Mo 0.00 4.49 24.15", "Mo 2.23 16.40 24.25", "Mo 2.23 11.17 24.36", "Mo 2.23 5.91 24.77", "Mo 2.23 0.74 24.93", "Mo 0.00 12.65 25.01", "Mo 0.00 7.35 25.38", "Mo 0.00 2.18 25.57", "Mo 2.23 14.08 25.61", "Mo 2.23 8.79 25.79", "Mo 2.23 3.63 26.23", "Mo 0.00 15.54 26.30", "Mo 0.00 10.33 26.40", "Mo 0.00 5.09 26.83", "Mo 2.23 16.98 26.88", "Mo 2.23 11.78 26.91", "Mo 2.23 6.50 27.64", "Mo 2.23 1.33 27.77", "Mo 0.00 13.23 27.80", "Mo 0.00 8.01 28.06", "Mo 0.00 2.76 28.09", "Mo 2.23 14.65 28.10", "Mo 2.23 9.49 28.13"]}, "run_times": ["search for the boundary's low forms, on the learned potential NEP89 (in LAMMPS) and the learned potential PET-MAD, 2 runs: 494 to 559 s each on 16 vCPUs (AMD EPYC).", "r²SCAN relaxation of the bulk, in our DFT code (1 atoms): 12 s on 16 vCPUs (AMD EPYC).", "r²SCAN relaxation of one form of the boundary, with single points of it and of the perfect crystal, in our DFT code, 4 runs (136 to 138 atoms): 514 to 761 s each on 32 vCPUs (AMD EPYC, Intel Xeon).", "r²SCAN single points of the bicrystal and the perfect crystal, in our DFT code, 2 runs (136 to 138 atoms): 1,722 to 2,449 s each on 32 vCPUs (AMD EPYC).", "search for the weakest cut, on the learned potential PET-MAD (138 atoms): 103 s on 16 vCPUs (AMD EPYC).", "r²SCAN relaxation and single point of the cleaved cell, in our DFT code, 2 runs (138 atoms): 3,357 to 4,029 s each on 32 vCPUs (Intel Xeon).", "PBEsol relaxation of the bulk, in our DFT code (1 atoms): 13 s on 16 vCPUs (AMD EPYC).", "PBEsol single points of the bicrystal and the perfect crystal, in our DFT code (138 atoms): 777 s on 32 vCPUs (Intel Xeon).", "PBEsol single point of the cleaved cell, in our DFT code (138 atoms): 672 s on 32 vCPUs (AMD EPYC).", "RPBE relaxation of the bulk, in our DFT code (1 atoms): 13 s on 16 vCPUs (AMD EPYC).", "RPBE single points of the bicrystal and the perfect crystal, in our DFT code (138 atoms): 594 s on 32 vCPUs (AMD EPYC).", "RPBE single point of the cleaved cell, in our DFT code (138 atoms): 702 s on 32 vCPUs (AMD EPYC)."]}